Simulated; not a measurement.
{"formula": "MgPt4Zn8", "space_group": "I4/mmm", "property": "optical response and colour of a metal", "method": {"name": "r²SCAN", "program": "dft", "known_error": "In our tests on 21 metals, its reflectance near 633 nm missed the measured one by 4 percentage points in the median, but by 19 to 28 in copper, TiN and AuAl₂, and in an earlier test by 38 in VN."}, "notes": ["The spectrum is that of independent particles, without local fields or spin–orbit coupling. The free electrons' damping isn't calculated, but taken as 0.1 eV. The transitions between bands are smeared by 0.1 eV, and their lifetimes, which would smooth peaks and dips, are left out.", "A reflectance is a flat surface's at normal incidence, and the colour is that of its mirror reflection in daylight. They and ε are means over polarisations. The film is free-standing and has that mean ε, and the sunlight is AM1.5G. The sphere is far smaller than the wavelength, and a value for a range is a mean over photon energy.", "The lowest plasmon is taken as the first energy at which ε₁ rises through zero with an ε₂ under 2, or under 5 if that zero is sharp. The strongest peak of energy loss can lie far higher. Over 8 eV ε₁ often grazes zero, so the plasmon can be many eV wide, and another zero could have counted. Its energy hasn't been tested against measurement."], "values": {"unscreened_plasma_energy_of_free_electrons_eV": 6.75, "least_unscreened_plasma_energy_over_polarisations_eV": 5.31, "polarisation_of_plasmon_and_onset": "across c", "lowest_plasmon_eV": 13.09, "interband_onset_eV": null, "reflectance_percent": {"450 nm": 47, "550 nm": 62, "633 nm": 71, "650 nm": 72}, "permittivity_at_633_nm": {"ε1": -9.6, "ε2": 8.2}, "interband_ε2": {"0.5 eV": 75, "0.75 eV": 28, "1 eV": 17, "1.25 eV": 12, "1.5 eV": 8.4, "2 eV": 7.5, "3 eV": 6.9, "5 eV": 7.3}, "plasmonic_quality_−ε1/ε2_at_633_nm": 1.2, "colour_CIELAB": {"L*": 83, "a*": 2, "b*": 14, "C*": 14}, "sunlight_absorbed_by_an_opaque_piece_percent": 28, "daylight_through_a_10_nm_film_percent": 45, "width_of_hyperbolic_range_eV": 0.0, "absorption_of_a_small_sphere_in_water_um2_per_um3": {"400 to 700 nm": 27, "700 to 1350 nm": 4.4}, "mean_interband_ε2_from_800_to_2500_nm": 23}, "structure": {"cell": {"a": 8.618, "c": 5.49}, "sites": [["Mg", "2a", 0, 0, 0], ["Pt", "8f", 0.25, 0.25, 0.25], ["Zn", "8i", 0.3317, 0, 0], ["Zn", "8j", 0.2756, 0.5, 0]], "relaxed_in": "r²SCAN", "starting_structure": "a guess, made by putting other elements into a known structure and scaling its cell"}, "ground_state": {"method": "r²SCAN", "program": "dft", "energy_above_hull_meV_per_atom": 86, "magnetic_order": "none"}, "notes_on_the_results": {"notes": ["The free electrons' plasma energy is 6.75 eV (7.4 across c and 5.3 along c). The plasmon is given for light polarised across c, where the crystal conducts best. With the transitions between bands, the lowest plasmon lies at 13.09 eV, where that polarisation's ε₁ rises through zero and ε₂, with the free electrons' part, is 1.5.", "Up to 8 eV, the mean ε₂ of the transitions between bands has a local peak of 8.6 at 4.4 eV. For light polarised across c, the ε₂ of the transitions between bands is already over 1 at 0.3 eV, the lowest energy that is looked at, so no onset is given. A clear window, in which it stays under 1 just above the plasmon, is looked for only where the plasmon lies under 5 eV.", "At 633 nm, by axis, ε is −15 + 5.8i across c and 1.2 + 13i along c. Depending on the polarisation, it reflects 84% across c and 45% along c, a contrast of 39 points.", "The absorption of a small sphere of it in water has no strong, clear peak between 0.5 and 5 eV, but rises to 67 μm² per μm³ by 5 eV. The sphere's plasmon needs ε₁ near −3.5 and a small ε₂.", "From 2.14 eV to 4.51 eV, ε₁ is negative for one polarisation and positive for another, and that is the widest of several such stretches. But to count as hyperbolic it has to be larger in size than ε₂ in both, and no such range is 0.05 eV wide. Within that stretch it comes nearest at 2.87 eV, where ε is −3.1 + 6.0i across c and 3.9 + 7.4i along c."]}, "run_times": {"this_property": ["r²SCAN single point with independent-particle optics (13 atoms, 320 k-points, 80-point k-mesh for the optics, 173 bands, k·p interpolation between the k-points): 80 s on 4 vCPUs (AMD EPYC)."]}}